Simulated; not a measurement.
{"formula": "PbUO4", "space_group": "Pbcm", "property": "point defect", "of": {"defect": "interstitial U"}, "method": {"name": "r²SCAN supercell at one k-point, searched from several starting structures in PBEsol, corrected for its size, and set against HSE06's band edges", "program": "VASP 6.6.1, with our DFT code for the band edges and the permittivity, and pydefect 0.10.1 for the correction"}, "notes": ["Charges from +6 to +2 were calculated, in a supercell of 48 atoms whose images lie 9.7 Å apart. There, at one mean-value k-point, away from Γ, VASP relaxed 20 defect structures with PBEsol, and then, with r²SCAN, the best at each charge that the defect held. A relaxation stops, often at its first step in the second functional, once it is predicted to gain under 4 meV more in the first or 8 meV in the second, and that gain is counted. One that runs out of steps may have up to 50 meV left. The size correction (after Kumagai and Oba) uses a static permittivity of 24 to 52 by axis.", "The band edges are HSE06's, by our DFT code, 3.1 eV apart. Aligned by the mean electrostatic potential, HSE06's valence-band top lies 0.54 eV below r²SCAN's, and its conduction-band bottom 0.92 eV above r²SCAN's, whose gap is 1.68 eV with the supercell's settings. These values leave out spin–orbit coupling, which narrows the ground state's gap by 0.31 eV. Unless it is said below, a deep level stays put while those edges move, so its depth changes by that edge's shift.", "Each charge's spin was chosen at a k-point that splits degenerate levels, and in PBEsol unless another came close there, so a higher one may be the true one. Only its likeliest places were calculated, so a lower one may have been missed. Only the nearest neighbours are listed, so longer bonds may be left out.", "The remaining notes are on the crystal's structure and ground state.", "Where empty 5f levels set the gap, that in r²SCAN can be far narrower than a hybrid functional's, and we haven't tested it against measurement.", "With spin–orbit coupling a gap in r²SCAN is usually too narrow, so it needn't be nearer the real one than the gap without."], "caution": "Some of these results are doubtful; see the notes after them.", "values": {"stable_charges": null, "transition_levels": null, "formation_energy_with_fermi_level_at_valence_band_top_eV": null, "formation_energy_with_fermi_level_in_mid_gap_eV": null}, "structure": {"cell": {"a": 5.586, "b": 7.98, "c": 8.248}, "sites": [["Pb", "4d", 0.4947, 0.2049, 0.25], ["U", "4a", 0, 0, 0], ["O", "4c", 0.8425, 0.25, 0], ["O", "4d", 0.1357, 0.0395, 0.25], ["O", "8e", 0.2963, 0.0863, 0.5782]], "relaxed_in": "r²SCAN", "starting_structure": "a calculated one from the Materials Project"}, "ground_state": {"method": "r²SCAN", "program": "our DFT code", "energy_above_hull_meV_per_atom": 0, "magnetic_order": "none"}, "notes_on_the_results": {"notes": ["The defect's levels aren't settled, since at a charge of +3 and +2 the whole cell rearranged. Started from the same rearrangement, the perfect supercell gains nothing that matters in PBEsol, so the rearrangement is the defect's own, and reaches too far for this cell.", "The study goes on without counting those runs of the defect, so none of the numbers below is settled. As the Fermi level rises through the gap, the defect's charge goes from +6 to +5, then +4, then +3, then +2, then +1, then 0. (+6/+5) lies 1.36 eV above the valence-band top and 1.77 eV below the conduction-band bottom. (+5/+4) lies 1.36 eV above the valence-band top and 1.77 eV below the conduction-band bottom. (+4/+3) lies 1.90 eV above the valence-band top and 1.23 eV below the conduction-band bottom. (+3/+2) isn't settled: at a charge of +2, a state that holds its electron may be missing. (+2/+1) isn't settled: at a charge of +2, a state that holds its electron may be missing. (+1/0) isn't settled: at a charge of +1, a further electron may well be held like the one before it, but this method can't show by how much. It isn't known whether the defect can turn negative.", "At a charge of +4, with two unpaired electrons and 87% of the atoms' spin on two U, it has 5 O at 2.03 to 2.07 Å, and 2 Pb atoms have moved 0.9 to 1.0 Å away from it. At a charge of +3, with three unpaired electrons and 87% of the atoms' spin on three U, it has 6 O at 2.09 to 2.19 Å, and one Pb atom has moved 0.9 Å away from it. At a charge of +5, with one unpaired electron and 86% of the atoms' spin on one U, it has 5 O at 2.00 to 2.14 Å, and 2 Pb atoms have moved 0.9 Å away from it. At a charge of +6, it has 5 O at 2.01 to 2.10 Å, and 2 Pb atoms have moved 0.9 Å away from it.", "Formation energy, not settled: 4.51 eV with the Fermi level in mid-gap (−4.49 eV at the valence-band top and 9.10 eV or less at the conduction-band bottom), under the conditions of growth that favour the defect most, with a chemical potential, counted from the element at 0 K, of −7.75 eV for U, in equilibrium with solid Pb₃UO₆ from the Materials Project and solid Pb₃U₄O₁₃ (structure by analogy). Under the conditions that favour it least, it costs 2.40 eV more. Where the energy is below zero, the defect would form until it had moved the Fermi level.", "At a charge of +5 the defect can capture an electron from the conduction-band bottom, which frees 1.77 eV. Its luminescence isn't settled, since its levels aren't, so these numbers are only for information. The atoms then move, by 2.2 amu^½ Å in mass-weighted distance, and give 0.46 eV to phonons, so the emission peaks at 1.31 eV. Of that relaxation, 0.10 eV is the correction for the cell's size, mostly for the ions' polarisation beyond it. The motion and its forces are only those within the cell. By the forces that set off that motion, the phonons' mean energy is 50 meV, and so the Huang–Rhys factor is 9.2. That makes the band 0.36 eV wide at half its height in the cold, and 0.41 eV at 300 K. The two states' parabolas cross 0.93 eV up, which is the classical barrier to capture without light. Any error in HSE06's gap passes into these energies.", "At a charge of +6, +3 and +2 at least one starting structure didn't settle, or rearranged the whole cell, and is left out. Where U has a partly filled d or f shell, its levels are less sure, since r²SCAN misplaces such a shell. Much of the conduction-band bottom lies on U, whose 5f levels r²SCAN misplaces, so the defect's levels are less sure than usual. At a charge of +6 the correction for the cell's size is 4.2 eV. It takes the charge as a point, and hasn't been tested here at so high a charge, so what rests on that state is less sure than usual.", "These further numbers aren't settled. States at a charge of +3 and +2 aren't counted, since the whole cell rearranged. If they are counted, then by r²SCAN's own states, at +6, +5, +4, +3 and +2, (+4/+3) lies 1.45 eV above the valence-band top, and (+3/+2) lies 1.48 eV below the conduction-band bottom. The formation energy in mid-gap is then 4.40 eV, under the conditions of growth that favour the defect most."], "on_the_method": {"known_error": "This sort of defect wasn't checked systematically, but donors' levels deeper than 0.1 eV were 0.4 eV from measured ones on average, and anion vacancies' 0.6 eV; formation energies were 0.5 eV off for Schottky and Frenkel pairs, nearly all in halides, and a like calculation of neutral oxygen vacancies was 0.8 eV off."}}, "run_times": {"this_property": ["Our DFT code, r²SCAN single point (24 atoms, 24 k-points): 27 s on 4 vCPUs (AMD EPYC).", "Our DFT code, HSE06 single point (24 atoms, 36 k-points): 97 s on 16 vCPUs (AMD EPYC).", "Our DFT code, r²SCAN single point with band energies (24 atoms, 54 k-points, bands at 4 k-points): 12 s on 4 vCPUs (AMD EPYC).", "Our DFT code, r²SCAN DFPT Γ-point phonons, permittivity and Born charges with their ground state (24 atoms, 48 k-points, 192-point k-mesh for the field's response in a reduced basis): 17 min on 16 vCPUs (AMD EPYC).", "pydefect, finite-size charge corrections, 31 runs: 2 to 3 s each on 4 vCPUs, summing to 67 s.", "Its runs, timed or not, include those on the perfect crystal, and any on an element, but not those behind its hull of competing phases."]}}